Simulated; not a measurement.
{"formula": "Ba4ZrTi3O12", "space_group": "I4mm", "property": "core-level shift in X-ray photoemission", "of": {"line": "Zr 3d", "reference": "zirconium, in space group 194"}, "method": {"name": "r²SCAN without spin–orbit coupling, with a core electron taken out of one atom in a supercell of 80 atoms, and the valence electrons relaxed (ΔSCF). Our own script subtracts the reference crystal's result", "program": "VASP 6.6.1, with our DFT code and pydefect 0.10.1 for a charged supercell's images", "known_error": "In our tests on 16 lines of oxides with a gap, 11 shifts were 0.4 to 1.5 eV above the measured ones, by 1.1 on average, and the others, which were Ti's and those of the narrow-gap Bi₂O₂Se, were up to 0.8 below them."}, "notes": ["The hole leaves the supercell charged. The screening part includes a correction of +0.39 eV for its periodic images, with the electrons' permittivity of 5.0 to 5.4 that our DFT code gives in r²SCAN.", "Counted from the valence band's top, as the known error's measurements of such crystals are too, a shift tells as much of that top as of the atom's charge. Counted from the Fermi level, as most spectra are, the line would lie higher by up to that top's real distance from the conduction band. The top is r²SCAN's, whose error differs between kinds of state, so a small shift between two crystals with unlike tops may be the functional's.", "A positive shift is a higher binding energy than the reference's. The initial-state part is from the level's depth in the ground state, and the screening part is positive where the hole is screened less well than in the reference. Satellites, vibrations and surfaces are left out.", "The level's depth is from the crystal's own cell, and the screening part from two runs of the supercell with the same settings, with the hole and without. There the hole's atom is a species of its own, and the others may have softer PAW files.", "The reference was calculated at its measured structure.", "The remaining notes are on the crystal's structure and ground state.", "The gap in r²SCAN is typically 20 to 30% too narrow, by our tests."], "structure": {"cell": {"a": 8.073, "c": 8.209}, "sites": [["Ba", "8c", 0.2493, 0.2493, 0], ["Zr", "2a", 0, 0, 0.2525], ["Ti", "2a", 0, 0, 0.7505], ["Ti", "4b", 0, 0.5, 0.2376], ["O", "2a", 0, 0, -0.0004], ["O", "2a", 0, 0, 0.5147], ["O", "4b", 0, 0.5, 0.0163], ["O", "8d", 0.2496, 0, 0.7561], ["O", "8d", 0.2585, 0, 0.2594]], "relaxed_in": "r²SCAN", "starting_structure": "an ordered model of a disordered alloy, made by putting other elements into a structure from the Materials Project or the Crystallography Open Database and relaxing it with the learned potential PET-OMat"}, "values": {"binding_energy_from_the_valence_band_top_eV": 179.34, "binding_energy_shift_eV": 0.54, "initial_state_part_eV": -1.44, "screening_part_eV": 1.98, "counted_from": "the valence band's top", "reference_counted_from": "the Fermi level"}, "ground_state": {"method": "r²SCAN", "program": "our DFT code", "energy_above_hull_meV_per_atom": 7, "magnetic_order": "none"}, "run_times": {"this_property": ["Our DFT code, r²SCAN DFPT permittivity and Born charges with their ground state (20 atoms, 4×4×4 k-mesh, further k-points of its own for the field's response): 17 s on 16 vCPUs (AMD EPYC).", "pydefect, image-charge correction: 1 s on 4 vCPUs (Intel Xeon).", "Its runs, timed or not, include those on its reference."]}}